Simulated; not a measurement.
{"formula": "Hf2ON2", "space_group": "P1", "property": "relaxed structure and formation energy", "method": {"name": "r²SCAN", "program": "dft", "known_error": "On compounds other than oxides and halides in our tests, it missed measured formation enthalpies by 0.06 eV per atom and volumes by 1.6% on average. Its competing phases and elements may have used any of our builds. Put on one zero, their energies agreed within 0.13 meV per atom in nine of ten, but about one magnetic run in fifty ended in another state."}, "notes": ["A learned potential took the relaxation's first steps, and DFT finished it. No distortion of lower symmetry was looked for, except any that an order of spins or orbitals brings, so the crystal may be unstable against one.", "The values with spin–orbit coupling rest on a further run, with no atom moved. All the others leave it out.", "The hull is built from a list of measured and predicted phases of these elements, in the same method. Most of those were relaxed by a learned potential and then loosely by DFT, which in a few left the potential's cell as it was.", "In our tests the cohesive energies of 22 transition metals missed by 0.4 eV per atom on average, and a compound carries its elements' errors in proportion.", "A label such as Hf1 counts that element's sites, in the structure's order.", "The formation energy is relative to hcp Hf, O₂ molecules and N₂ molecules.", "The gap in r²SCAN is typically 20 to 30% too narrow, by our tests."], "structure": {"cell": {"a": 8.68, "b": 8.699, "c": 8.702, "alpha": 109.4, "beta": 109.34, "gamma": 109.38}, "sites": [["Hf", "1a", 0, 0, 0], ["Hf", "1a", 0.0036, 0.5007, 0.494], ["Hf", "1a", 0.0397, 0.7189, 0.2423], ["Hf", "1a", 0.2177, 0.1825, 0.4525], ["Hf", "1a", 0.2495, 0.4742, 0.2205], ["Hf", "1a", 0.2624, 0.9663, 0.7083], ["Hf", "1a", 0.294, 0.761, 0.9692], ["Hf", "1a", 0.476, 0.2223, 0.1853], ["Hf", "1a", 0.5005, 0.9336, 0.4255], ["Hf", "1a", 0.5063, 0.4326, 0.9249], ["Hf", "1a", 0.534, 0.7139, 0.738], ["Hf", "1a", 0.7168, 0.6862, 0.4696], ["Hf", "1a", 0.7432, 0.4668, 0.7085], ["Hf", "1a", 0.7635, 0.9787, 0.2288], ["Hf", "1a", 0.7805, 0.2615, 0.961], ["Hf", "1a", 0.9569, 0.2112, 0.6705], ["O", "1a", 0.0237, 0.2269, 0.9377], ["O", "1a", 0.0252, 0.5035, 0.7599], ["O", "1a", 0.2002, 0.9518, 0.9351], ["O", "1a", 0.2138, 0.2047, 0.7316], ["O", "1a", 0.4893, 0.4854, 0.1729], ["O", "1a", 0.5147, 0.6969, 0.9882], ["O", "1a", 0.741, 0.0038, 0.9723], ["O", "1a", 0.982, 0.7464, 0.477], ["N", "1a", 0.0125, 0.4565, 0.2463], ["N", "1a", 0.2355, 0.6893, 0.1577], ["N", "1a", 0.2657, 0.2399, 0.2521], ["N", "1a", 0.2856, 0.7319, 0.7046], ["N", "1a", 0.296, 0.9809, 0.4868], ["N", "1a", 0.4753, 0.4363, 0.6694], ["N", "1a", 0.4766, 0.7018, 0.481], ["N", "1a", 0.5204, 0.1942, 0.9482], ["N", "1a", 0.5222, 0.0109, 0.2169], ["N", "1a", 0.7103, 0.1982, 0.6795], ["N", "1a", 0.7208, 0.4272, 0.4374], ["N", "1a", 0.7683, 0.9333, 0.4506], ["N", "1a", 0.7819, 0.5153, 0.9843], ["N", "1a", 0.8014, 0.7451, 0.7474], ["N", "1a", 0.9744, 0.921, 0.1943], ["N", "1a", 0.9922, 0.2426, 0.4457]], "relaxed_in": "r²SCAN", "before_relaxation": {"source": "a calculated one from the Materials Project", "space_group": "P1", "cell": {"a": 8.649, "b": 8.669, "c": 8.672, "alpha": 109.41, "beta": 109.33, "gamma": 109.38}, "sites": [["Hf", "1a", 0, 0, 0], ["Hf", "1a", 0.0034, 0.5004, 0.494], ["Hf", "1a", 0.0398, 0.7183, 0.2424], ["Hf", "1a", 0.2172, 0.1818, 0.4524], ["Hf", "1a", 0.2495, 0.4735, 0.22], ["Hf", "1a", 0.2616, 0.9658, 0.708], ["Hf", "1a", 0.2939, 0.7608, 0.9687], ["Hf", "1a", 0.4755, 0.2217, 0.1846], ["Hf", "1a", 0.5003, 0.9328, 0.425], ["Hf", "1a", 0.5061, 0.4319, 0.9245], ["Hf", "1a", 0.5342, 0.7135, 0.7382], ["Hf", "1a", 0.7165, 0.6853, 0.4692], ["Hf", "1a", 0.7433, 0.4665, 0.7085], ["Hf", "1a", 0.7631, 0.9778, 0.2281], ["Hf", "1a", 0.7806, 0.261, 0.9608], ["Hf", "1a", 0.9567, 0.2109, 0.6702], ["O", "1a", 0.0235, 0.2267, 0.9373], ["O", "1a", 0.0252, 0.5033, 0.7595], ["O", "1a", 0.2004, 0.9521, 0.9352], ["O", "1a", 0.2133, 0.2041, 0.7307], ["O", "1a", 0.489, 0.4843, 0.1724], ["O", "1a", 0.5146, 0.6963, 0.9876], ["O", "1a", 0.7414, 0.0037, 0.9726], ["O", "1a", 0.9817, 0.7455, 0.4768], ["N", "1a", 0.0125, 0.4562, 0.2461], ["N", "1a", 0.2359, 0.689, 0.1575], ["N", "1a", 0.2653, 0.2395, 0.2518], ["N", "1a", 0.2857, 0.7319, 0.7046], ["N", "1a", 0.2957, 0.98, 0.4866], ["N", "1a", 0.4752, 0.4356, 0.6692], ["N", "1a", 0.4765, 0.701, 0.4808], ["N", "1a", 0.52, 0.1936, 0.9476], ["N", "1a", 0.5222, 0.0103, 0.2163], ["N", "1a", 0.7101, 0.1978, 0.679], ["N", "1a", 0.7205, 0.4266, 0.4373], ["N", "1a", 0.7679, 0.9326, 0.4502], ["N", "1a", 0.782, 0.5148, 0.9841], ["N", "1a", 0.8013, 0.7448, 0.7475], ["N", "1a", 0.9744, 0.9205, 0.1942], ["N", "1a", 0.9918, 0.2421, 0.4453]]}}, "values": {"formation_energy_eV_per_atom": -2.469, "energy_above_hull_meV_per_atom": 0, "cohesive_energy_eV_per_atom": 7.5, "band_gap_eV": 2.53, "gap_is_direct": true, "least_direct_gap_eV": 2.53, "density_g_per_cm3": 10.49, "volume_Å3_per_atom": 12.69, "magnetic_order": "none", "formation_energy_with_spin_orbit_eV_per_atom": -2.465, "band_gap_with_spin_orbit_eV": 2.52, "least_direct_gap_with_spin_orbit_eV": 2.52, "dimensions_of_bonding": 3, "is_polar": true, "nearest_neighbours_Å": {"Hf–N": 2.07, "Hf–O": 2.12}, "neighbours": {"Hf1, Hf7, Hf10 and Hf16": "3 N at 2.07 to 2.21 Å and 3 O at 2.12 to 2.20 Å", "Hf2, Hf5, Hf8, Hf11, Hf14 and Hf15": "4 N at 2.08 to 2.22 Å and 2 O at 2.19 to 2.33 Å", "Hf3, Hf4 and Hf13": "5 N at 2.09 to 2.23 Å and 1 O at 2.22 to 2.38 Å", "Hf6": "3 N (1 at 2.08, 1 at 2.10 and 1 at 2.12 Å) and 3 O (1 at 2.18, 1 at 2.21 and 1 at 2.24 Å) [HfN₃O₃ octahedron, angles 79 to 105°]", "Hf9": "6 N at 2.14 to 2.27 Å", "Hf12": "4 N at 2.10 to 2.19 Å and 2 O at 2.16 and 2.23 Å", "O1, O2, O3, O5, O6, O7 and O8": "4 Hf at 2.12 to 2.33 Å", "O4": "4 Hf at 2.14 to 2.38 Å", "N1, N2, N3, N4, N5, N6, N7, N8, N9, N10, N11, N12, N13, N14, N15 and N16": "4 Hf at 2.07 to 2.27 Å"}, "shortest_distances_of_other_pairs_Å": {"Hf–Hf": 3.16}, "lowest_mixture_of_other_formulas": [{"formula": "Hf3O3N2", "space_group": "Cmc2_1", "share_of_atoms": 0.533, "formation_energy_eV_per_atom": -2.988, "structure_is_from": "our own calculations"}, {"formula": "Hf3N4", "space_group": "Pnma", "share_of_atoms": 0.467, "formation_energy_eV_per_atom": -1.873, "structure_is_from": "the Materials Project"}], "energy_above_that_mixture_meV_per_atom": -2}, "notes_on_the_results": {"notes": ["Through its 0 to 3 O and 3 to 6 N, each Hf shares edges with 6 Hf, and corners with 6 Hf (Hf–N/O–Hf 121 to 130°).", "No moments survive from a start with parallel spins.", "The band gap is direct, at Γ."]}, "run_times": {"relaxation_and_ground_state": ["The learned potential PET-MAD, first guess at the structure, which DFT may not use (40 atoms): 18 s on 4 vCPUs (AMD EPYC).", "r²SCAN single point, 3 runs (40 atoms): from 21 s (18 k-points) to 74 s (96 k-points) on 16 vCPUs (AMD EPYC), summing to 2.5 min.", "r²SCAN relaxation (40 atoms, 3×3×3 k-mesh, 6 steps): 46 s on 16 vCPUs (AMD EPYC).", "r²SCAN single point with band energies, 2 runs (40 atoms, 3×3×3 k-mesh): 37 s (bands at 25 k-points) and 1.9 min (bands at 126 k-points) on 16 vCPUs (AMD EPYC).", "r²SCAN+SOC single point with band energies (40 atoms, 18 k-points, bands at 13 k-points): 2.1 min on 16 vCPUs (AMD EPYC).", "Together these used 2.1 vCPU-hours."]}}